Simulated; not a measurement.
{"formula": "C8H20Cl4O6Tc", "space_group": "Fdd2", "property": "effective masses", "method": {"name": "r²SCAN+rVV10 without spin–orbit coupling or phonons, as the bare bands' conductivity masses, averaged over each edge's carriers at 300 K", "program": "The DFT code and BoltzTraP2 26.3.1"}, "notes": ["A carrier's mass is the harmonic mean over directions.", "The distance to the next band is the least at one k-point, among the states within 0.1 eV of the edge.", "A density-of-states mass is that of one band with both spins which would hold as many carriers.", "The moments are held in their order, which a real crystal may have lost at 300 K. Another order, even of nearly the same energy, can halve or double a heavy mass.", "Values are capped at 50 mₑ. A heavier mass is only rough, and the interpolation's noise can make it far too light.", "Coordinates of k are in the reciprocal axes of the conventional cell.", "The remaining notes are on the crystal's structure and ground state.", "Without a U, the gap in r²SCAN+rVV10 of a compound with moments on an open d shell can be several times too narrow.", "r²SCAN+rVV10 can choose the wrong magnetic order, or give one to a crystal that really has none."], "caution": "Some of these results are doubtful; see the notes after them.", "structure": {"cell": {"a": 18.213, "b": 25.513, "c": 6.806}, "sites": [["Tc", "8a", 0, 0, -0.0028], ["H", "16b", 0.0001, 0.1567, 0.732], ["H", "16b", 0.0109, 0.2585, 0.358], ["H", "16b", 0.0375, 0.4253, 0.7583], ["H", "16b", 0.0524, 0.3155, 0.6734], ["H", "16b", 0.0429, 0.0788, 0.544], ["H", "16b", 0.0454, 0.1783, 0.1768], ["H", "16b", 0.0528, 0.2776, 1.0044], ["H", "16b", 0.098, 0.1534, 0.7418], ["H", "16b", 0.0995, 0.1203, 0.3957], ["H", "16b", 0.108, 0.4649, 0.7425], ["C", "16b", -0.0009, 0.2205, 0.4234], ["C", "16b", 0.0045, 0.3215, 0.767], ["C", "16b", 0.0494, 0.1182, 0.4848], ["C", "16b", 0.0508, 0.1587, 0.6455], ["O", "16b", 0.0124, 0.3718, 0.859], ["O", "16b", 0.0537, 0.4616, 0.7234], ["O", "16b", 0.0575, 0.2102, 0.5602], ["Cl", "16b", 0.0683, 0.4547, 0.2672], ["Cl", "16b", 0.0907, 0.0647, 0.0249]], "relaxed_in": "r²SCAN+rVV10", "starting_structure": "a measured one from the Crystallography Open Database"}, "values": {"electron_mass_mₑ": "over 50", "electron_masses_by_direction_mₑ": {"along a": "over 50", "along c": "over 50", "along b": "over 50"}, "electron_density_of_states_mass_mₑ": 16, "effective_density_of_conduction_states_at_300_K_per_cm3": 1.6e+21, "conduction_bottom_at": "near k = (1, 1, 0.19)", "distance_to_the_next_conduction_band_of_its_spin_eV": 0.0, "distance_to_the_conduction_bottom_of_the_other_spin_eV": 1.07, "hole_mass_mₑ": 12, "hole_masses_by_direction_mₑ": {"along c": 5.2, "along a": 25, "along b": "over 50"}, "hole_density_of_states_mass_mₑ": 7.0, "effective_density_of_valence_states_at_300_K_per_cm3": 4.7e+20, "valence_top_at": "near k = (0, 0, 0.47)", "distance_to_the_next_valence_band_of_its_spin_eV": 0.0, "distance_to_the_valence_top_of_the_other_spin_eV": 0.41}, "ground_state": {"method": "r²SCAN+rVV10", "program": "dft", "energy_above_hull_meV_per_atom": 137, "magnetic_order": "ferromagnetic", "kind_of_order_is_decided_in_this_method": false}, "notes_on_the_results": {"notes": ["Electrons, whose edge lies at a point near k = (1, 1, 0.19): 97 mₑ along a, 100 along c and 180 along b, with a harmonic mean of 120. Their density-of-states mass, that of one band with both spins which would hold as many carriers as all their valleys do, is 15.7 mₑ. At the edge's own wavevector, the next band of its spin lies 0.02 eV higher. Among the states within 0.1 eV of the edge, that vertical distance falls to zero. The other spin's edge lies about 1.07 eV higher.", "Holes, whose edge lies at a point near k = (0, 0, 0.47): 5.17 mₑ along c, 24.8 along a and 130 along b, with a harmonic mean of 12.4. Their density-of-states mass, that of one band with both spins which would hold as many carriers as all their valleys do, is 7.01 mₑ. At the edge's own wavevector, the next band of its spin lies 0.04 eV lower. Among the states within 0.1 eV of the edge, that vertical distance falls to zero. The other spin's edge lies about 0.41 eV lower.", "HSE06 puts the valence top at zone-boundary point k = (0.5, 0.5, 0.5), so the holes' masses may differ from these.", "The remaining notes are on the crystal's structure and ground state.", "Its volume ends 5% smaller than in the measured structure from which it began. The calculation leaves out thermal and zero-point expansion.", "The magnetic order is undecided, since the lowest states are too close to rank with confidence.", "The gap depends on the order: in r²SCAN+rVV10 and on the same k-points, another state, with opposed spins and no net moment, has a gap that is 0.07 eV wider."], "on_the_method": {"known_error": "We have no test on magnets or on crystals of molecules or on bands as narrow as its electrons' and holes', whose masses depend strongly on the functional, and whose real carriers often hop as small polarons."}}, "run_times": {"this_property": ["r²SCAN+rVV10 single point with band energies, 5 runs (78 atoms, 80 k-points, spin-polarised): from 1.7 min (bands at 20 k-points) to 16 min (bands at 320 k-points) on 16 vCPUs (Intel Xeon), summing to 41 min.", "BoltzTraP2, band interpolation and Boltzmann transport (78 atoms, 17 bands, 77 irreducible k-points): 5 s on 4 vCPUs (AMD EPYC).", "Together these used 11 vCPU-hours."]}}